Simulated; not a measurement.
{"formula": "Ti2AuN", "space_group": "P6_3/mmc", "property": "plasma frequency and Fermi velocity", "method": {"name": "r²SCAN", "program": "The DFT code and BoltzTraP2 26.3.1", "known_error": "In our tests on 28 metals, its plasma frequencies missed the measured ones by 13% in the median and were mostly too high, most of all in the magnets Fe and FeSn, at 1.7 and 2.6 times the measured."}, "notes": ["BoltzTraP2 interpolated the bands from 7095 irreducible k-points. The sums over the Fermi surface are at 300 K, without spin–orbit coupling. The plasma frequency is Drude's, unscreened. All electrons are taken to have one mean free path λ, which isn't calculated. Correlations that make electrons heavier are left out."], "caution": "The crystal's structure or ground state is in some doubt; see the notes after the results.", "values": {"plasma_frequency_eV": 2.92, "rms_fermi_velocity_1e5_m_per_s": 3.27, "resistivity_times_mean_free_path_1e-16_ohm_m2": 20.2, "lowest_plasma_frequency_eV": 2.33, "highest_plasma_frequency_eV": 3.18, "resistivity_times_mean_free_path_along_best_axis_1e-16_ohm_m2": 16.9, "resistivity_times_mean_free_path_along_worst_axis_1e-16_ohm_m2": 33.0}, "structure": {"cell": {"a": 3.024, "c": 13.473}, "sites": [["Ti", "4f", "1/3", "2/3", 0.5837], ["Au", "2c", "1/3", "2/3", 0.25], ["N", "2a", 0, 0, 0]], "relaxed_in": "r²SCAN", "starting_structure": "a calculated one, made by putting other elements into a structure from the Materials Project or the Crystallography Open Database and relaxing it with the learned potential PET-OMat"}, "ground_state": {"method": "r²SCAN", "program": "dft", "energy_above_hull_meV_per_atom": 38, "magnetic_order": "none"}, "notes_on_the_results": {"notes": ["The plasma frequency is 3.18 eV in the ab plane and 2.33 along c, with a root mean square of 2.92. On their own k-mesh, these sums have 0.41 states per eV and atom at the Fermi level.", "The resistivity times λ is 16.9 × 10⁻¹⁶ Ω m² in the ab plane and 33.0 along c, with a harmonic mean of 20.2.", "The remaining notes are on the crystal's structure and ground state.", "The crystal lies 38 meV per atom above another structure of this formula, one from Alexandria in space group Cmcm."]}, "run_times": {"this_property": ["r²SCAN single point with band energies, 2 runs (8 atoms, 507 k-points): 19 s (bands at 81 k-points) and 20 s (bands at 156 k-points) on 4 vCPUs (Intel Xeon).", "r²SCAN single point with band energies, 12 runs (8 atoms, 507 k-points): from 8 s (bands at 364 k-points) to 27 s (bands at 2,365 k-points) on 16 vCPUs (Intel Xeon), summing to 3.1 min.", "BoltzTraP2, band interpolation and Boltzmann transport, 5 runs (8 atoms, 6 bands): from 4 s (156 irreducible k-points) to 62 s (2,648 irreducible k-points) on 4 vCPUs (AMD EPYC), summing to 87 s.", "BoltzTraP2, band interpolation and Boltzmann transport (8 atoms, 6 bands, 7,095 irreducible k-points): 5.2 min on 32 vCPUs (AMD EPYC).", "Together these used 3.7 vCPU-hours."]}}